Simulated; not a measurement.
{"formula": "Fe3Rh4Ir2", "space_group": "C2/m", "property": "orbital make-up of the electronic states", "method": {"name": "r²SCAN, with Löwdin's projections of the states", "program": "our DFT code", "known_error": "In our tests on 61 crystals, our DFT code and VASP agreed within 0.05 eV on a centre and 1 point on a share nine times in ten, but another choice of orbitals often changes a share by 10 to 60% of itself, and typically moves a centre by 0.1 eV, or by 0.3 for an early metal's d and 0.7 for a metal's p."}, "notes": ["Our DFT code projects the states on free atoms' orbitals, made orthogonal by Löwdin's method, and our own script averages over energy, so counts and shares are approximate.", "A shell's centre is the mean energy of the middle 80% of its filled states, over all its element's atoms, and its marks are the means around their 10% and 90% points. Its count includes its share of the bonds, so a formally empty shell has one too.", "Energies are from the Fermi level, and states are counted down to −12 eV. A shell may have gaps between its marks, so its centre is a mean and needn't be a level. Weight in a distant band can pull a mark far out, and the centre too.", "Densities of states are of both spins, and are converged to about 5%, except beside narrow peaks and in dips. Those at the Fermi level are averaged over about 0.1 eV, so beside a steep edge they take in its tail.", "The rest of the states lies in shells that aren't named, such as most elements' outer s, or in no orbital, as between the atoms. Most metals' empty p shells aren't projected on, so their neighbours' counts and shares take in part of that weight.", "These states are calculated without spin–orbit coupling, which would split Ir 5d.", "The remaining notes are on the crystal's structure and ground state.", "r²SCAN puts the magnetic metals Cr, Fe and Co too low in energy beside many of their compounds, so one that has been made can seem unstable, most of all where that element is among its competing phases.", "r²SCAN can give a metal moments that are too large, or that the real one lacks, and can choose the wrong order."], "values": {"filled_shells": {"Fe 3d": {"electrons_per_atom": 6.5, "centre_eV": -3.45, "lower_mark_eV": -5.5, "upper_mark_eV": -0.9}, "Rh 4d": {"electrons_per_atom": 8.3, "centre_eV": -2.99, "lower_mark_eV": -5.4, "upper_mark_eV": -0.7}, "Ir 5d": {"electrons_per_atom": 7.9, "centre_eV": -3.57, "lower_mark_eV": -6.1, "upper_mark_eV": -0.8}}, "states_at_the_fermi_level_per_eV_per_atom": 0.93, "mean_states_per_eV_per_atom_in_ranges_from_the_fermi_level": {"−1.5 to 0 eV": 1.12, "−0.3 to 0 eV": 1.02, "0 to 0.3 eV": 0.9, "0 to 1.5 eV": 1.03}, "shares_at_the_fermi_level_percent": {"Rh 4d": 46, "Fe 3d": 26, "Ir 5d": 21, "the rest": 7}, "states_at_the_fermi_level_per_eV_per_atom_of_its_element": {"Fe 3d": 0.73, "Rh 4d": 0.97, "Ir 5d": 0.87}}, "structure": {"cell": {"a": 13.671, "b": 2.705, "c": 7.831, "beta": 123.39}, "sites": [["Fe", "2a", 0, 0, 0], ["Fe", "4i", 0.1131, 0, 0.6694], ["Rh", "4i", 0.2235, 0, 0.3338], ["Rh", "4i", 0.446, 0, 0.6602], ["Ir", "4i", 0.3358, 0, 0.0039]], "relaxed_in": "r²SCAN", "starting_structure": "a calculated one from the Alexandria database"}, "ground_state": {"method": "r²SCAN", "program": "our DFT code", "energy_above_hull_meV_per_atom": 84, "magnetic_order": "antiferromagnetic"}, "notes_on_the_results": {"notes": ["Within 1.5 eV of the Fermi level the density of states, per eV and atom and averaged over about 0.1 eV, is highest (1.39) at +1.40 eV. Within 1.5 eV of the Fermi level it is lowest (0.88) at +0.30 eV."]}, "run_times": {"this_property": ["Our DFT code, r²SCAN single point with density of states (18 atoms, 13×13×13 k-mesh, 25×25×25 k-mesh for the density of states, spin-polarised): 13 min on 32 vCPUs (Intel Xeon)."]}}